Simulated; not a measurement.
{"formula": "KZnMoF6", "space_group": "Imma", "property": "magnetic ground state among collinear orders", "method": {"name": "r²SCAN+U (U = 2.7 eV on Mo)", "program": "dft", "known_error": "On oxides and halides with a U in our tests, it told rightly whether a magnet has a net moment or is an antiferromagnet in 158 of 184, missed measured ordered moments by 0.3 μB on average, and gave an order to 10 of 11 that really have none. Its competing phases and elements may have used any of our builds. Put on one zero, their energies agreed within 0.13 meV per atom in nine of ten, but about one magnetic run in fifty ended in another state."}, "notes": ["The moments are spins alone, and a site's is that within a sphere whose radius is about 0.4 of its atom's shortest bond. That holds only a third to three quarters of a 4d or 5d ion's spin.", "A label such as F3 counts that element's sites, in the structure's order.", "The gap in r²SCAN+U may be too narrow, but a U on Mo or W can also open a gap in a crystal that is really a metal."], "caution": "Some of these results are doubtful; see the notes after them.", "structure": {"cell": {"a": 7.34, "b": 7.592, "c": 10.773}, "sites": [["K", "4e", 0, 0.25, 0.5471], ["Zn", "4c", 0.25, 0.25, 0.25], ["Mo", "4a", 0, 0, 0], ["F", "4e", 0, 0.25, 0.3036], ["F", "4e", 0, 0.25, 0.921], ["F", "16j", 0.2147, 0.0609, 0.115]], "relaxed_in": "r²SCAN+U (U = 2.7 eV on Mo)", "starting_structure": "a calculated one from the Alexandria database"}, "values": {"magnetic_order": "antiferromagnetic", "kind_of_order_is_decided_in_this_method": true, "net_moment_μB_per_formula_unit": 0.0, "site_moments_μB": {"Mo": [1.74, -1.74], "F3": [0.03, -0.03]}, "list_of_orders": [{"order": "spins opposed in all of the Mo–Mo pairs at 3.80 Å, none at 6.52 Å and none at 7.34 Å", "energy_meV_per_magnetic_atom": -0.5}, {"order": "spins opposed in all of the Mo–Mo pairs at 3.80 Å, half at 6.52 Å and all at 7.34 Å", "energy_meV_per_magnetic_atom": -0.5}, {"order": "the ground state's order (spins opposed in all of the Mo–Mo pairs at 3.80 Å, all at 6.52 Å and none at 7.34 Å)", "energy_meV_per_magnetic_atom": -0.5}, {"order": "spins opposed in half of the Mo–Mo pairs at 3.80 Å, half at 6.52 Å and all at 7.34 Å", "energy_meV_per_magnetic_atom": -0.2}, {"order": "parallel spins", "energy_meV_per_magnetic_atom": 0}]}, "ground_state": {"method": "r²SCAN+U", "program": "dft", "energy_above_hull_meV_per_atom": 39}, "notes_on_the_results": {"notes": ["By their coarse meshes of k-points, the list's energies can be several meV off.", "The lowest orders that were compared lie within 1 meV per magnetic atom of each other, so in this method the crystal would order only below about 10 K, if at all, unless other pairs of spins couple more strongly.", "Spins are opposed in all of the Mo–Mo pairs at 3.80 Å. The spins form alternating (011) layers, 3.1 Å apart.", "This is the lowest state found from nine collinear starts. The list's distances and energies, per Mo, are from rougher runs with fewer k-points, on the structure relaxed from parallel spins. With the full k-points, and relaxed only where that promised a gain, this state lies 0.5 meV per Mo below parallel spins. Relaxing this order promised next to no gain, so its structure is the one to which the parallel start relaxed. The list leaves out further states, from −0.2 up."]}}